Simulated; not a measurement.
{"formula": "Sr2ZnZrSe5", "space_group": "Cmc2_1", "property": "spin–orbit splittings at the band edges", "method": {"name": "r²SCAN with spin–orbit coupling", "program": "dft", "known_error": "In our tests on 11 semiconductors with no atom heavier than tellurium, r²SCAN's split-off energies were typically 5% under the measured ones (in Carrier and Wei, arXiv:cond-mat/0403409), while its gaps are usually too narrow, and its spin splittings have had only one test against measurement (Sakano et al., arXiv:1205.3005)."}, "notes": ["The bands, and so the gap, were made self-consistent with spin–orbit coupling, with no atom moved.", "Coordinates of k are in the reciprocal axes of the conventional cell."], "caution": "The crystal's structure or ground state is in some doubt; see the notes after the results.", "values": {"r²SCAN_gap_without_the_coupling_eV": 0.8, "r²SCAN_gap_with_the_coupling_eV": 0.72, "valence_top_at": "near k = (0.01, 0.01, 0)", "conduction_bottom_at": "zone-boundary point k = (0, 1, 0)", "valence_split_off_energy_eV": 0.31, "valence_spin_splitting_meV": 4, "valence_spin_splitting_coefficient_α_eV_Å": 0.17, "conduction_spin_splitting_meV": 0, "conduction_spin_splitting_coefficient_α_eV_Å": "under 0.05"}, "structure": {"cell": {"a": 4.036, "b": 17.909, "c": 12.687}, "sites": [["Sr", "4a", 0, 0.1101, 0], ["Sr", "4a", 0, 0.1247, 0.3696], ["Zn", "4a", 0, 0.4436, 0.2408], ["Zr", "4a", 0, 0.2083, 0.6664], ["Se", "4a", 0, 0.057, 0.6334], ["Se", "4a", 0, 0.2863, 0.0228], ["Se", "4a", 0, 0.304, 0.3132], ["Se", "4a", 0, 0.3549, 0.6802], ["Se", "4a", 0, 0.5006, 0.4084]], "relaxed_in": "r²SCAN+rVV10", "starting_structure": "a calculated one from the Alexandria database"}, "ground_state": {"method": "r²SCAN+rVV10", "program": "dft", "energy_above_hull_meV_per_atom": 18, "magnetic_order": "none"}, "notes_on_the_results": {"notes": ["Without the coupling, the valence edge at Γ has three levels within 184 meV. With it, the second pair of levels there lies 78 meV lower than the first, and the third 381 meV lower. That fits one threefold level which the crystal field has split, with a split-off energy of 312 meV, though the levels' orbitals weren't examined.", "Without the coupling, the conduction edge isn't a threefold level that lies clear of the other bands, so it gets no split-off energy.", "Spins at the valence edge: the band's two branches lie 3.7 meV apart. The edge lies 0.011 Å⁻¹ from Γ, where time reversal makes them meet, and under 1 meV higher than the band there. Near Γ they part by 2αk, with a linear coefficient α of 0.17 eV Å along [1 0 0], 0.08 along [0 1 0], and next to nothing at right angles to both. The spins keep mostly to one axis, along [0 1 0]. Their component along it makes up 95% of their squared length, with each direction of k weighted by its splitting squared. But the spin–orbit field that splits the branches keeps less to one axis than the spins do, since they follow it more fully along some axes than along others. The field's share, which is the largest α² over the sum of α² along α's three principal axes, is 81%, and counts as the overall share. Rashba's pattern makes up 29% of the spins' squared length, with the same weights.", "Spins at the conduction edge: the band's two branches lie within 1 meV of each other. Near the zone-boundary point k = (0, 1, 0) they have no splitting that is linear in k, or one with a coefficient under 0.05 eV Å. The fit gives about 0.038, which is too small to be resolved here.", "The remaining notes are on the crystal's structure and ground state.", "At its size, the gap in r²SCAN+rVV10 is typically 20 to 40% too narrow, by our tests, and can be under half the real one."]}, "run_times": {"this_property": ["r²SCAN single point (18 atoms, 24 k-points): 20 s on 4 vCPUs (AMD EPYC).", "r²SCAN single point (18 atoms, 120 k-points): 15 s on 16 vCPUs (AMD EPYC).", "r²SCAN single point with band energies (18 atoms, 81 k-points, bands at 69 k-points): 35 s on 16 vCPUs (AMD EPYC).", "r²SCAN single point with band energies (18 atoms, 81 k-points, bands at 8 k-points): 39 s on 4 vCPUs (AMD EPYC).", "r²SCAN+SOC single point with band energies (18 atoms, 40 k-points, with a search for the band edges over many further k-points): 2.5 min on 16 vCPUs (AMD EPYC).", "Together these used 58 vCPU-minutes."]}}